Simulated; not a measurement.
{"formula": "Na4GaCl5", "space_group": "C2/m", "property": "spin–orbit splittings at the band edges", "method": {"name": "r²SCAN with spin–orbit coupling", "program": "dft", "known_error": "In our tests on 11 semiconductors with no atom heavier than tellurium, r²SCAN's split-off energies were typically 5% under the measured ones (in Carrier and Wei, arXiv:cond-mat/0403409), while its gaps are usually too narrow, and its spin splittings have had only one test against measurement (Sakano et al., arXiv:1205.3005)."}, "notes": ["The bands, and so the gap, were made self-consistent with spin–orbit coupling, with no atom moved.", "The crystal has an inversion, which with time reversal keeps every level twofold, so no band's spins are split.", "Coordinates of k are in the reciprocal axes of the conventional cell.", "The remaining notes are on the crystal's structure and ground state.", "The gap of a halide in r²SCAN is typically 25 to 35% too narrow, by our tests."], "values": {"r²SCAN_gap_without_the_coupling_eV": 4.02, "r²SCAN_gap_with_the_coupling_eV": 4.01, "valence_top_at": "near k = (0, 0.22, 0.5)", "conduction_bottom_at": "zone-boundary point k = (0.5, 0.5, −0.5)", "valence_spin_splitting_meV": 0, "valence_spin_splitting_coefficient_α_eV_Å": 0, "conduction_spin_splitting_meV": 0, "conduction_spin_splitting_coefficient_α_eV_Å": 0}, "structure": {"cell": {"a": 13.43, "b": 4.008, "c": 9.946, "beta": 119.77}, "sites": [["Na", "4i", 0.2034, 0, 0.7949], ["Na", "4i", 0.404, 0, 0.6013], ["Ga", "2a", 0, 0, 0], ["Cl", "2c", 0, 0, 0.5], ["Cl", "4i", 0.204, 0, 0.3115], ["Cl", "4i", 0.3914, 0, 0.1091]], "relaxed_in": "r²SCAN", "starting_structure": "a calculated one from the Alexandria database"}, "ground_state": {"method": "r²SCAN", "program": "dft", "energy_above_hull_meV_per_atom": 68, "magnetic_order": "none"}, "notes_on_the_results": {"notes": ["Without the coupling, neither edge is a threefold level that lies clear of the other bands, so no split-off energy is given."]}, "run_times": {"this_property": ["r²SCAN+SOC single point with band energies (10 atoms, 48 k-points, with a search for the band edges over many further k-points): 9 s on 16 vCPUs (Intel Xeon)."]}}